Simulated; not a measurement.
{"series": "Core levels after adsorption of the compounds MCl5 on hydroxylated α-Al₂O₃(0001), with 15.3 bridging OH per nm²", "what_changes": "the central atom M", "about": "These values are gathered from the members' own records, and the series may have further members that aren't given here. A pair of members is compared in the methods that have both. The methods disagree on it if two put it in opposite orders, each by more than any stated margin, and it's otherwise too close to tell if one is within that margin. Signs are counted likewise. A percentage is null where the mean size is within the margin. Agreement between methods doesn't show that they're right.", "quantities": [{"quantity": "shift of the named atom's line from the free molecule's, in eV", "methods_and_checks": ["Plane-wave PAW DFT in VASP 6.6.1, as the difference of total energies with and without a core hole, corrected on a surface for the hole's periodic images. Each functional takes the same structure, which r²SCAN+rVV10 in our DFT code relaxed, mostly from a learned potential's proposal. Each element's binding energies are tied to one measured line, so the functionals' agreement on their size shows little, and it's their changes between members that test them. The runs have a frozen core, and on our test molecules r²SCAN's 2p shifts of Al, Si, P and S were on average 6 to 7% larger than all-electron PySCF's, by up to 0.6 eV, and some metals' were off by as large a share or more. A small shift whose initial- and final-state parts nearly cancel can be off by a larger one. A member with unlike atoms of an element gives the sort that its note names. Unless the quantity names an element, that atom can be of another element from one member to the next, as the one that binds comes first. Outside metals each face has its own zero, its vacuum level, so a change of binding energy between faces includes that of their potentials, and spectra wouldn't show it as it stands. Members can differ in their site and coverage, and their own records have the known errors."], "members": [{"member": "NbCl5", "note": "3d5/2 of Nb in NbCl5, bonded to 5 Cl, and to O of the surface; counted from free NbCl5's Nb bonded to 5 Cl; its own record has a doubt; its sort is unchecked against measurements. Its energy was slow to settle, probably as electrons drifted into a level that the hole pulls down, so every functional's value may include some or all of that transfer. Its values, but for PBEsol's, are from a second start, which stops sooner, with less transfer of electrons, and where a transfer is real the first may be the better.", "HSE06": -2.44, "PBEsol": -2.7}, {"member": "TaCl5", "note": "4f7/2 of Ta in TaCl5, bonded to 5 Cl, and to O of the surface; counted from free TaCl5's Ta bonded to 5 Cl; its own record has a doubt; its sort is unchecked against measurements. Its energy was slow to settle, probably as electrons drifted into a level that the hole pulls down, so every functional's value may include some or all of that transfer. Its values, but for PBEsol's, are from a second start, which stops sooner, with less transfer of electrons, and where a transfer is real the first may be the better.", "r²SCAN": -2.5, "HSE06": -2.39, "PBEsol": -2.58}]}, {"quantity": "Cl 2p3/2 binding energy from the clean face's vacuum level, in eV", "methods_and_checks": ["Plane-wave PAW DFT in VASP 6.6.1, as the difference of total energies with and without a core hole, corrected on a surface for the hole's periodic images. Each functional takes the same structure, which r²SCAN+rVV10 in our DFT code relaxed, mostly from a learned potential's proposal. Each element's binding energies are tied to one measured line, so the functionals' agreement on their size shows little, and it's their changes between members that test them. The runs have a frozen core, and on our test molecules r²SCAN's 2p shifts of Al, Si, P and S were on average 6 to 7% larger than all-electron PySCF's, by up to 0.6 eV, and some metals' were off by as large a share or more. A small shift whose initial- and final-state parts nearly cancel can be off by a larger one. A member with unlike atoms of an element gives the sort that its note names. Unless the quantity names an element, that atom can be of another element from one member to the next, as the one that binds comes first. Outside metals each face has its own zero, its vacuum level, so a change of binding energy between faces includes that of their potentials, and spectra wouldn't show it as it stands. Members can differ in their site and coverage, and their own records have the known errors."], "members": [{"member": "NbCl5", "note": "2p3/2 of Cl in NbCl5, bonded to Nb; its own record has a doubt; its sort is unchecked against measurements", "r²SCAN": 203.1, "HSE06": 203.14, "PBEsol": 203.11}, {"member": "TaCl5", "note": "2p3/2 of Cl in TaCl5, bonded to Ta; its own record has a doubt; its sort is unchecked against measurements", "r²SCAN": 203.25, "HSE06": 203.26, "PBEsol": 203.26}], "agreement": {"margin": 0.1, "all methods": {"on_each_member's_sign": {"agree": 2, "disagree": 0}, "on_each_pair's_order": {"agree": 1, "disagree": 0}}, "HSE06 against r²SCAN": {"on_each_member's_sign": {"agree": 2, "disagree": 0}, "on_each_pair's_order": {"agree": 1, "disagree": 0}, "mean_difference": 0.025, "mean_absolute_difference_as_percent_of_the_mean_size": 0.0, "mean_absolute_difference_in_changes_between_members_as_percent_of_their_mean_size": 20.0}, "PBEsol against r²SCAN": {"on_each_member's_sign": {"agree": 2, "disagree": 0}, "on_each_pair's_order": {"agree": 1, "disagree": 0}, "mean_difference": 0.01, "mean_absolute_difference_as_percent_of_the_mean_size": 0.0, "mean_absolute_difference_in_changes_between_members_as_percent_of_their_mean_size": 0.0}}}, {"quantity": "shift from the substrate's own line, of a surface atom that the species has changed, in eV", "methods_and_checks": ["Plane-wave PAW DFT in VASP 6.6.1, as the difference of total energies with and without a core hole, corrected on a surface for the hole's periodic images. Each functional takes the same structure, which r²SCAN+rVV10 in our DFT code relaxed, mostly from a learned potential's proposal. Each element's binding energies are tied to one measured line, so the functionals' agreement on their size shows little, and it's their changes between members that test them. The runs have a frozen core, and on our test molecules r²SCAN's 2p shifts of Al, Si, P and S were on average 6 to 7% larger than all-electron PySCF's, by up to 0.6 eV, and some metals' were off by as large a share or more. A small shift whose initial- and final-state parts nearly cancel can be off by a larger one. A member with unlike atoms of an element gives the sort that its note names. Unless the quantity names an element, that atom can be of another element from one member to the next, as the one that binds comes first. Outside metals each face has its own zero, its vacuum level, so a change of binding energy between faces includes that of their potentials, and spectra wouldn't show it as it stands. Members can differ in their site and coverage, and their own records have the known errors."], "members": [{"member": "NbCl5", "note": "1s of surface O bonded to H and Al, and to Nb of the species; its own record has a doubt; its sort is unchecked against measurements", "r²SCAN": 1.51, "HSE06": 1.56, "PBEsol": 1.38}, {"member": "TaCl5", "note": "1s of surface O bonded to H and Al, and to Ta of the species; its own record has a doubt; its sort is unchecked against measurements", "r²SCAN": 1.61, "HSE06": 1.65, "PBEsol": 1.47}], "agreement": {"margin": 0.1, "all methods": {"on_each_member's_sign": {"agree": 2, "disagree": 0}, "on_each_pair's_order": {"agree": 0, "disagree": 0, "too_close_to_tell": 1}}, "HSE06 against r²SCAN": {"on_each_member's_sign": {"agree": 2, "disagree": 0}, "on_each_pair's_order": {"agree": 0, "disagree": 0, "too_close_to_tell": 1}, "mean_difference": 0.045, "mean_absolute_difference_as_percent_of_the_mean_size": 2.9, "mean_absolute_difference_in_changes_between_members_as_percent_of_their_mean_size": 10.0}, "PBEsol against r²SCAN": {"on_each_member's_sign": {"agree": 2, "disagree": 0}, "on_each_pair's_order": {"agree": 0, "disagree": 0, "too_close_to_tell": 1}, "mean_difference": -0.135, "mean_absolute_difference_as_percent_of_the_mean_size": 8.7, "mean_absolute_difference_in_changes_between_members_as_percent_of_their_mean_size": 10.0}}}]}